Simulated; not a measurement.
{"formula": "HoIr2", "space_group": "Fd-3m", "property": "plasma frequency and Fermi velocity", "method": {"name": "r²SCAN", "program": "Our DFT code and BoltzTraP2 26.3.1", "known_error": "In our tests on 28 metals, its plasma frequencies missed the measured ones by 13% in the median and were mostly too high, most of all in the magnets Fe and FeSn, at 1.7 and 2.6 times the measured."}, "notes": ["BoltzTraP2 interpolated the bands from 455 irreducible k-points. The sums over the Fermi surface are at 300 K, without spin–orbit coupling. The plasma frequency is Drude's, unscreened. All electrons are taken to have one mean free path λ, which isn't calculated. Correlations that make electrons heavier are left out.", "The remaining notes are on the crystal's structure and ground state.", "Ho is calculated as trivalent, with its 4f electrons held in the core, so their moment and levels are left out. Its PAW file is pslibrary's, regenerated with an added f projector that was set by agreement with VASP.", "The ground state's values with spin–orbit coupling are our DFT code's without it, plus the changes that VASP finds in r²SCAN, since our DFT code can't add it with our PAW files that hold 4f electrons in the core."], "structure": {"origin_choice": 2, "cell": {"a": 7.507}, "sites": [["Ho", "8a", 0.125, 0.125, 0.125], ["Ir", "16d", 0.5, 0.5, 0.5]], "relaxed_in": "r²SCAN", "starting_structure": "a measured one from the Crystallography Open Database"}, "values": {"plasma_frequency_eV": 2.49, "rms_fermi_velocity_1e5_m_per_s": 2.82, "resistivity_times_mean_free_path_1e-16_ohm_m2": 25.8}, "ground_state": {"method": "r²SCAN", "program": "our DFT code", "energy_above_hull_meV_per_atom": 0, "magnetic_order_without_4f_moments": "none"}, "notes_on_the_results": {"notes": ["On their own k-mesh, these sums have 0.53 states per eV and atom at the Fermi level.", "The remaining notes are on the crystal's structure and ground state.", "Spin–orbit coupling takes the ground state's density of states at the Fermi level from 0.52 to 0.64 per eV per atom."]}, "run_times": {"this_property": ["Our DFT code, r²SCAN single point with band energies, 6 runs (6 atoms, 432 k-points): from 9 s (bands at 35 k-points) to 19 s (bands at 320 k-points) on 4 vCPUs (AMD EPYC), summing to 88 s.", "Our DFT code, r²SCAN single point with band energies (6 atoms, 432 k-points, bands at 455 k-points): 8 s on 16 vCPUs (AMD EPYC).", "BoltzTraP2, band interpolation and Boltzmann transport, 4 runs (6 atoms, 6 bands): from 4 s (73 irreducible k-points) to 8 s (455 irreducible k-points) on 4 vCPUs (AMD EPYC), summing to 22 s.", "Together these used 9.5 vCPU-minutes."]}}